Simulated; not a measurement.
{"formula": "Mn2Pd5Au5", "space_group": "C2/m", "property": "magnetocrystalline anisotropy and orbital moments", "method": {"name": "r²SCAN with spin–orbit coupling, in the projected form, by second variation, summed by tetrahedra", "program": "dft", "known_error": "On 20 ferromagnetic metals in our tests, given their measured structures and orders, it had the measured easy direction for 16 and the anisotropy constant within a factor of two for 10, but another order can reverse its sign. r²SCAN has no unique form for spins that can tilt. On 60 random magnets with small cells, in the DFT code but with smearing, older PAW data and coarser k-meshes, the spin–orbit part in its multicollinear form, which we trust less, differed from the projected form's by a median of 21%, and had the other sign for 6. In the projected form, second variation came within 10% of self-consistent runs for 56 of the 58 of those that had both."}, "notes": ["The anisotropy field is 2K/M, the magnetic hardness is √(K/μ₀M²), and the bound on the energy product is for a coercivity as large as that field.", "With so heavy an element, second variation can be a third off a self-consistent result.", "The anisotropy is for 0 K, and includes the dipolar energy. We haven't tested the orbital moments against measurements.", "An element's sites are numbered as they come in the structure.", "The remaining notes are on the crystal's structure and ground state.", "r²SCAN can give a metal moments that are too large, or that the real one lacks, and can choose the wrong order."], "structure": {"cell": {"a": 11.926, "b": 3.999, "c": 8.941, "beta": 116.19}, "sites": [["Mn", "4i", 0.084, 0, 0.7462], ["Pd", "2a", 0, 0, 0], ["Pd", "4i", 0.1646, 0, 0.4984], ["Pd", "4i", 0.2559, 0, 0.2526], ["Au", "2d", 0, 0.5, 0.5], ["Au", "4i", 0.3336, 0, 0.9991], ["Au", "4i", 0.4152, 0, 0.7471]], "relaxed_in": "r²SCAN", "starting_structure": "a calculated one from the Alexandria database"}, "values": {"anisotropy_constant_MJ_per_m3": 0.17, "anisotropy_energy_meV_per_magnetic_atom": 0.099, "easy_axis": "[1 0 0.13]", "hard_axis": "[0.27 0 1]", "direction_is_clear_of_the_k_point_error": true, "anisotropy_field_T": 0.73, "magnetic_hardness_parameter": 0.8, "bound_on_the_energy_product_kJ_per_m3": 65, "spin_magnetisation_T": 0.57, "orbital_moments_μB": {"spins along [1 0 0.13]": {"Mn": 0.007, "Pd1": 0.011, "Pd2": 0.007, "Pd3": 0.002, "Au1": 0.02, "Au2": 0.016, "Au3": 0.013}, "spins along b": {"Mn": 0.014, "Pd1": 0.009, "Pd2": 0.006, "Pd3": 0.008, "Au1": 0.018, "Au2": 0.015, "Au3": 0.01}}}, "ground_state": {"method": "r²SCAN", "program": "dft", "energy_above_hull_meV_per_atom": 10, "magnetic_order": "ferromagnetic"}, "notes_on_the_results": {"notes": ["Spin–orbit coupling is added to the collinear state by second variation. In r²SCAN the spin moments within atomic spheres are Mn 4.27, Pd1 0.13, Pd2 0.11, Pd3 0.09, Au1 0.06, Au2 0.04, Au3 0.03 μB.", "The easiest direction is [1 0 0.13]. Spins along b cost 0.099 meV per magnetic atom more, and along [0.27 0 1], the hardest, 0.233. The barrier between the first two is K = 0.166 MJ/m³, to within about 0.033 from the k-points and how they are summed.", "In meV per magnetic atom, the energy along b less that along [1 0 0.13] is made of +0.137 from spin–orbit coupling in second variation with smearing, −0.008 from removing the smearing and −0.030 from the dipolar fields between the atoms (without a sample's shape). Half the change in each element's spin–orbit energy is Mn −0.045, Pd +0.043, Au +0.141. That splits what two elements cause together equally between them, and would add up to the first part if second order were exact.", "Orbital moments are means over a site's atoms, projected on orthogonalised (Löwdin) atomic orbitals, in second variation, and positive where parallel to the atom's spin.", "The dipolar part is summed over the spin density of the run without spin–orbit coupling. It leaves out each atom's field on itself, taking an atom to be all the points that lie nearest to it.", "In its projected form, r²SCAN sees the spin density only along the direction that is being tested, so a tilt of the spins away from that direction has no exchange field.", "The finest k-mesh has 6,480 points. The directions' energies are summed on it by tetrahedra, which have no smearing but converge more slowly with the k-mesh. The density, the spin and orbital moments and the elements' shares have a Gaussian smearing of 0.1 eV. The PAW data and the cutoff, of 528 eV, are the defaults of the DFT code."]}, "run_times": {"this_property": ["r²SCAN single point (12 atoms, 240 k-points, spin-polarised): 35 s on 8 vCPUs (Intel Xeon).", "NumPy and SciPy, dipolar sum over the spin density: 5 s on 8 vCPUs (Intel Xeon).", "r²SCAN single point with force-theorem magnetic anisotropy, continued from the converged state, 2 runs (12 atoms, 240 k-points, spin-polarised): 6.4 min (1,920-point k-mesh for the non-self-consistent bands) and 16 min (6,480-point k-mesh for the non-self-consistent bands) on 8 vCPUs (Intel Xeon).", "Together these used 3.1 vCPU-hours."]}}